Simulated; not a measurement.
{"formula": "MgSiP2", "space_group": "I-42d", "property": "spin–orbit splittings at the band edges", "method": {"name": "r²SCAN with spin–orbit coupling", "program": "dft", "known_error": "In our tests on 11 semiconductors with no atom heavier than tellurium, r²SCAN's split-off energies were typically 5% under the measured ones (in Carrier and Wei, arXiv:cond-mat/0403409), while its gaps are usually too narrow, and its spin splittings have had only one test against measurement (Sakano et al., arXiv:1205.3005)."}, "notes": ["The bands, and so the gap, were made self-consistent with spin–orbit coupling, with no atom moved.", "The remaining notes are on the crystal's structure and ground state.", "The gap in r²SCAN is typically 20 to 30% too narrow, by our tests."], "values": {"r²SCAN_gap_without_the_coupling_eV": 1.62, "r²SCAN_gap_with_the_coupling_eV": 1.62, "valence_top_at": "Γ", "conduction_bottom_at": "Γ", "valence_spin_splitting_meV": 0, "valence_spin_splitting_coefficient_α_eV_Å": "under 0.05", "conduction_spin_splitting_meV": 0, "conduction_spin_splitting_coefficient_α_eV_Å": "under 0.05"}, "measured": ["The measured band gap is 2.34 eV, at an unstated temperature, from the optical transmission cut-off, on a single crystal, taken here to be of the form with space group I-42d (Chen et al., Advanced Science, 2022).", "A measured gap includes the effects of vibrations and of spin–orbit coupling, which usually narrow it, and an optical one is lower again by the exciton's binding. Where the gap is indirect, a value that isn't said to be direct or indirect may be the lowest direct gap.", "Measured: band gap 2.34 eV (chalcopyrite, UV-vis-NIR transmittance).", "Measured: band gap 2.2 eV."], "structure": {"cell": {"a": 5.721, "c": 10.195}, "sites": [["Mg", "4a", 0, 0, 0], ["Si", "4b", 0, 0, 0.5], ["P", "8d", 0.2927, 0.25, 0.125]], "relaxed_in": "r²SCAN", "starting_structure": "a calculated one from the Open Quantum Materials Database"}, "ground_state": {"method": "r²SCAN", "program": "dft", "energy_above_hull_meV_per_atom": 0, "magnetic_order": "none"}, "notes_on_the_results": {"notes": ["Without the coupling, the valence edge at Γ has three levels within 292 meV. With it, the second pair of levels there lies 276 meV lower than the first, and the third 316 meV lower. The closest fit to one threefold level has a split-off energy of 56 meV. That doesn't count as a value, since unrelated levels can fit an energy so far under their spread by chance.", "Without the coupling, the conduction edge isn't a threefold level that lies clear of the other bands, so it gets no split-off energy.", "Spins at the valence edge: the band's two branches lie within 1 meV of each other. Near Γ they have no splitting that is linear in k, or one with a coefficient under 0.05 eV Å.", "Spins at the conduction edge: the band's two branches lie within 1 meV of each other. Near Γ they have no splitting that is linear in k, or one with a coefficient under 0.05 eV Å."]}, "run_times": {"this_property": ["r²SCAN+SOC single point with band energies (8 atoms, 75 k-points, with a search for the band edges): 23 s on 16 vCPUs (AMD EPYC)."]}}